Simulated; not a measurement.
{"formula": "Ca2ZnPN", "space_group": "P2_1/m", "property": "Seebeck coefficient against doping and temperature", "of": {"carriers": "holes"}, "method": {"name": "Boltzmann equation at a constant relaxation time, on HSE06's bands with spin–orbit coupling, as our own script fitted them to its levels and r²SCAN's", "program": "The DFT code and BoltzTraP2 26.3.1", "known_error": "In our only tests with gaps over 1 eV in r²SCAN, on three oxides and TiCoSb, whose gaps reach 2.2 eV, it fell short of all 14 measured coefficients, typically by a third."}, "notes": ["BoltzTraP2 interpolated the bands from 586 k-points that symmetry leaves distinct, and misses further points near the edges by about 2 meV.", "Each mass is that of one parabolic band with as many holes and the same conductivity or Seebeck coefficient.", "While one sign of carrier conducts, the coefficient depends on how the relaxation time changes with energy, and not on its length. The second set of values has scattering in proportion to the density of states, which in doped crystals missed measurements by more, nearly always falling short, and sometimes had the wrong sign.", "The highest power factor is sought among the dopings of 10¹⁷ to 10²¹ per cm³ that give the coefficient the carriers' own sign, and leave the Fermi level within 0.5 eV of the gap.", "Doping only moves the Fermi level in the static crystal's bands, which is crude at 10²¹ per cm³. Phonon drag and polarons are left out, and whether the crystal can be so doped or so heated isn't calculated.", "The remaining notes are on the crystal's structure and ground state.", "The gap in r²SCAN is typically 20 to 30% too narrow, by our tests."], "caution": "Some of these results are doubtful; see the notes after them.", "values": {"net_doping_per_cm3": [1e+18, 1e+19, 1e+20, 1e+21], "seebeck_coefficient_microvolt_per_K": {"300 K": [434, 242, 91, 20], "600 K": [535, 339, 162, 41], "900 K": [595, 398, 211, 62]}, "seebeck_coefficient_with_scattering_by_density_of_states_microvolt_per_K": {"300 K": [377, 189, 48, 11], "600 K": [469, 274, 103, 23], "900 K": [527, 330, 148, 32]}, "seebeck_coefficient_by_axis_microvolt_per_K": {"best conducting": {"300 K": [435, 243, 92, 23], "600 K": [537, 342, 165, 45], "900 K": [599, 402, 215, 66]}, "second": {"300 K": [433, 241, 89, -13], "600 K": [531, 335, 156, 3], "900 K": [583, 385, 196, 21]}, "third": {"300 K": [424, 231, 72, -13], "600 K": [503, 306, 119, -13], "900 K": [544, 346, 152, -2]}}, "conductivity_over_relaxation_time_1e18_per_ohm_m_s": {"300 K": [0.083, 0.83, 7.6, 54], "600 K": [0.077, 0.76, 7.2, 53], "900 K": [0.071, 0.7, 6.8, 51]}, "conductivity_over_relaxation_time_by_axis_1e18_per_ohm_m_s": {"best conducting": {"300 K": [0.21, 2.1, 19, 150], "600 K": [0.2, 1.9, 19, 150], "900 K": [0.18, 1.8, 18, 140]}, "second": {"300 K": [0.025, 0.25, 2.3, 12], "600 K": [0.023, 0.23, 2.1, 11], "900 K": [0.02, 0.2, 1.9, 10]}, "third": {"300 K": [0.015, 0.14, 1.1, 1.8], "600 K": [0.011, 0.11, 0.92, 1.8], "900 K": [0.0087, 0.085, 0.72, 1.9]}}, "undoped_seebeck_coefficient_microvolt_per_K": {"900 K": 519}, "undoped_seebeck_coefficient_with_scattering_by_density_of_states_microvolt_per_K": {"900 K": 913}, "undoped_seebeck_coefficient_by_axis_microvolt_per_K": {"best conducting": {"900 K": 732}, "second": {"900 K": -71}, "third": {"900 K": -351}}, "undoped_conductivity_over_relaxation_time_1e18_per_ohm_m_s": {"900 K": 0.00037}, "undoped_conductivity_over_relaxation_time_by_axis_1e18_per_ohm_m_s": {"best conducting": {"900 K": 0.00086}, "second": {"900 K": 0.00015}, "third": {"900 K": 0.00011}}, "undoped_carriers_of_each_sign_per_cm3": {"900 K": 4000000000000000.0}, "fermi_level_below_the_valence_band_top_eV": {"300 K": [-0.06, 0.0, 0.11, 0.42], "600 K": [-0.19, -0.07, 0.09, 0.41], "900 K": [-0.34, -0.16, 0.05, 0.4]}, "conductivity_mass_in_electron_masses": {"300 K": [0.34, 0.34, 0.37, 0.52], "600 K": [0.37, 0.37, 0.39, 0.53], "900 K": [0.4, 0.4, 0.42, 0.55]}, "seebeck_mass_in_electron_masses": {"300 K": [0.63, 0.63, 0.69, 0.67], "600 K": [0.69, 0.69, 0.74, 0.69], "900 K": [0.73, 0.73, 0.76, 0.71]}, "highest_power_factor_over_relaxation_time_1e10_W_per_m_K2_s": {"300 K": 6.4, "600 K": 20, "900 K": 34}, "doping_at_that_power_factor_per_cm3": {"300 K": 6e+19, "600 K": 2e+20, "900 K": 3e+20}, "seebeck_coefficient_at_that_power_factor_microvolt_per_K": {"300 K": 120, "600 K": 121, "900 K": 145}, "gap_of_these_bands_eV": 1.69}, "structure": {"cell": {"a": 6.582, "b": 3.768, "c": 7.902, "beta": 107.37}, "sites": [["Ca", "2e", 0.1739, 0.25, 0.3755], ["Ca", "2e", 0.194, 0.25, 0.9657], ["Zn", "2e", 0.5264, 0.25, 0.7457], ["P", "2e", 0.6902, 0.25, 0.3029], ["N", "2e", 0.8301, 0.25, 0.8271]], "relaxed_in": "r²SCAN", "starting_structure": "a calculated one from the Alexandria database"}, "ground_state": {"method": "r²SCAN", "program": "dft", "energy_above_hull_meV_per_atom": 16, "magnetic_order": "none"}, "notes_on_the_results": {"notes": ["The bands are r²SCAN's, corrected by a fit to HSE06's own levels at 46 k-points. Near the edges the fit misses a point that is left out of it by about 5 meV, on average.", "The bands have a gap of 1.69 eV, against a gap of 1.17 eV in r²SCAN with spin–orbit coupling.", "Within 0.3 eV of their top, the valence bands have maxima at Γ (one valley).", "The undoped values hang on the gap, and the coefficient above all on the assumption that electrons and holes have the same relaxation time. At 900 K they hold only for a perfect crystal, since a real one's defects can outnumber so few carriers. At 900 K the coefficient can be tens of μV/K off, since the sums count no state over 18 kT from the Fermi level. At 300 and 600 K the gap is too wide for the sums to give them.", "The values without an axis are for grains of all orientations side by side. In so low a symmetry the axes are the conductivity's principal ones, which are found anew at each doping and temperature. It can conduct under 5% as well along the third as it does at best, so the coefficient there is of little use."]}, "run_times": {"this_property": ["r²SCAN+SOC single point with band energies, 9 runs (10 atoms, 50 k-points): from 6 s (bands at 12 k-points) to 25 s (bands at 126 k-points) on 16 vCPUs, summing to 2.2 min.", "Gaussian-process model of a hybrid's correction to the bands, 3 runs: 1 to 2 s each on 4 vCPUs (AMD EPYC), summing to 4 s.", "HSE06+SOC single point with band energies, 2 runs (10 atoms, 30 k-points, light settings): 46 s (bands at 19 k-points) and 51 s (bands at 15 k-points) on 16 vCPUs (AMD EPYC).", "BoltzTraP2, band interpolation and Boltzmann transport (10 atoms, 7 bands, 586 irreducible k-points): 22 s on 4 vCPUs (AMD EPYC).", "BoltzTraP2, band interpolation and search for valleys (10 atoms, 7 bands, 586 irreducible k-points): 19 s on 4 vCPUs (AMD EPYC).", "Together these used 64 vCPU-minutes."]}}